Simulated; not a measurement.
{"formula": "NbMnRuGe", "space_group": "F-43m", "property": "plasma frequency and Fermi velocity", "method": {"name": "r²SCAN", "program": "The DFT code and BoltzTraP2 26.3.1", "known_error": "In our tests on 28 metals, its plasma frequencies missed the measured ones by 13% in the median and were mostly too high, most of all in the magnets Fe and FeSn, at 1.7 and 2.6 times the measured."}, "notes": ["BoltzTraP2 interpolated the bands from 120 irreducible k-points. The sums over the Fermi surface are at 300 K, without spin–orbit coupling. The plasma frequency is Drude's, unscreened. All electrons are taken to have one mean free path λ, which isn't calculated. Correlations that make electrons heavier are left out."], "caution": "Some of these results are doubtful; see the notes after them.", "structure": {"cell": {"a": 6.043}, "sites": [["Nb", "4a", 0, 0, 0], ["Mn", "4c", 0.25, 0.25, 0.25], ["Ru", "4d", 0.75, 0.75, 0.75], ["Ge", "4b", 0.5, 0.5, 0.5]], "relaxed_in": "r²SCAN", "starting_structure": "a calculated one from the Open Quantum Materials Database"}, "values": {"plasma_frequency_eV": 1.01, "rms_fermi_velocity_1e5_m_per_s": 3.22, "resistivity_times_mean_free_path_1e-16_ohm_m2": 161}, "ground_state": {"method": "r²SCAN", "program": "dft", "energy_above_hull_meV_per_atom": 156, "magnetic_order": "none"}, "notes_on_the_results": {"notes": ["On their own k-mesh, these sums have 0.052 states per eV and atom at the Fermi level.", "In this method it has few carriers, whose number rests on a slight overlap of the bands, so these figures are only rough."]}, "run_times": {"this_property": ["r²SCAN single point with band energies, 3 runs (4 atoms, 9×9×9 k-mesh): from 8 s (bands at 56 k-points) to 16 s (bands at 320 k-points) on 4 vCPUs (AMD EPYC), summing to 36 s.", "BoltzTraP2, band interpolation and Boltzmann transport, 2 runs (4 atoms, 4 bands): 4 s (56 irreducible k-points) and 4 s (120 irreducible k-points) on 4 vCPUs (Intel Xeon).", "Together these used 2.9 vCPU-minutes."]}}